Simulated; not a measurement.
{"formula": "C8H8CoN4O2S2", "space_group": "P2_1/c", "property": "lattice thermal conductivity", "of": {"temperature_K": 600}, "method": {"name": "the phonons' Boltzmann equation by relaxation times, with three-phonon and isotope scattering but none by spins, and wave-like tunnelling between branches, on forces from r²SCAN+rVV10", "program": "The DFT code and phono3py 4.13, with our own scripts for the force constants", "known_error": "In our tests near 300 K, some in PBEsol, crystals that were too anharmonic for this method or had imaginary modes came out at 0.3 to 4 times the measured value."}, "notes": ["Hydrogen's zero-point motion is large, and its effect on the force constants is left out.", "The remaining notes are on the crystal's structure and ground state.", "Without a U, the gap in r²SCAN+rVV10 of a compound with moments on an open d shell can be several times too narrow.", "r²SCAN+rVV10 can choose the wrong magnetic order, or give one to a crystal that really has none."], "caution": "Some of these results are doubtful; see the notes after them.", "values": {"conductivity_W_per_m_K": null}, "structure": {"cell": {"a": 5.693, "b": 14.158, "c": 6.802, "beta": 96.58}, "sites": [["Co", "2a", 0, 0, 0], ["C", "4e", 0.2151, 0.1662, 0.4506], ["C", "4e", 0.366, 0.0813, 0.4741], ["C", "4e", 0.4094, 0.5821, 0.9277], ["C", "4e", 0.4809, 0.1091, 0.0147], ["O", "4e", 0.0665, 0.5066, 0.804], ["N", "4e", 0.2781, 0.5026, 0.8996], ["N", "4e", 0.2875, 0.0792, 0.9905], ["H", "4e", 0.05, 0.1527, 0.5128], ["H", "4e", 0.1694, 0.1834, 0.2946], ["H", "4e", 0.3068, 0.2257, 0.5257], ["H", "4e", 0.3288, 0.646, 0.865], ["S", "4e", 0.2509, 0.6507, 0.4529]], "relaxed_in": "r²SCAN+rVV10", "starting_structure": "a measured one from the Crystallography Open Database"}, "ground_state": {"method": "r²SCAN+rVV10", "program": "dft", "energy_above_hull_meV_per_atom": 371, "magnetic_order": "antiferromagnetic"}, "notes_on_the_results": {"notes": ["The conductivity isn't settled, since the fitted force constants give imaginary phonons, among them one of 9i cm⁻¹ at Γ, with 28% of its kinetic energy on C, 23% on S, 17% on Co and 17% on N, which may be the fit's error or a real instability.", "With the imaginary modes simply left out, phono3py gives 1.2 W/(m K) at 600 K, as a mean over directions, with principal values from 0.97 to 1.7. That is by relaxation times and tunnelling, and without four-phonon scattering. It may be far off, and counts as no value. In our test in DFT, five real crystals with modes of up to 110i cm⁻¹ came out at 0.3 to 1.9 times their measured conductivities.", "The forces are those of the antiferromagnetic state that was calculated, at 0 K. Its spins then have less symmetry than the crystal, so the fit averages the force constants over their domains, and misses the harmonic forces by 0.3%. Heat that the spins carry is left out, and so is their scattering of phonons. That scattering would lower the lattice's part, above all where the spins are disordered. In our test at 300 K, MnF₂, MnO and MnTe, and NiO and Fe₂O₃ with a U, came out at 0.7 to 1.4 times their measured conductivities, but Cr₂O₃ at 3.4 times.", "In its harmonic spectrum, by frozen waves, a mode at Γ or on the zone's boundary is too soft, beside the calculation's noise, to be sure of its frequency or that it's real."]}, "run_times": {"this_property": ["Drawing of randomly displaced supercells: 25 s on 4 vCPUs (Intel Xeon).", "r²SCAN+rVV10 single point, 38 runs (spin-polarised): from 73 s (300 atoms, 3 k-points) to 9.6 min (500 atoms, 1 k-point) on 16 vCPUs, summing to 2.6 h.", "r²SCAN+rVV10 single point, 2 runs (500 atoms, 2×2×2 k-mesh, spin-polarised): 9.8 to 15 min each on 32 vCPUs (Intel Xeon).", "PBEsol+U single point, 2 runs (100 atoms, 12 k-points, spin-polarised): 28 to 53 s each on 16 vCPUs (Intel Xeon).", "PBEsol+U search for the lowest filling of the orbitals (100 atoms, 3 k-points, spin-polarised, light settings): 1.8 min on 16 vCPUs (Intel Xeon).", "PBEsol+U relaxation, 3 runs (100 atoms, spin-polarised): from 77 s (40 k-points, 2 steps) to 6.7 min (12 k-points, 14 steps) on 16 vCPUs (Intel Xeon), summing to 9.5 min.", "PBEsol+U single point with band energies, 3 runs (100 atoms, 40 k-points, spin-polarised): from 89 s (bands at 15 k-points) to 3.1 min (bands at 27 k-points) on 16 vCPUs (Intel Xeon), summing to 7.5 min.", "PBEsol+U DFPT permittivity and Born charges with their ground state (100 atoms, 20 k-points, further k-points of its own for the field's response, spin-polarised): 4.4 min on 16 vCPUs (AMD EPYC).", "phono3py, harmonic phonons, after a fit of force constants to given forces (50 atoms, 75 q-points): 20 min on 16 vCPUs (AMD EPYC).", "phono3py, phonon Boltzmann transport by relaxation times with three-phonon scattering, after a fit of force constants to given forces (50 atoms, 75 q-points): 26 min on 16 vCPUs (AMD EPYC).", "Together these used 74 vCPU-hours."]}}